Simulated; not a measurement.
{"formula": "In6IrO12", "space_group": "R-3", "property": "barrier to an ion's migration", "of": {"ion": "In", "charge": 3, "mechanism": "vacancy", "path": "the easiest"}, "method": {"name": "HSE06 in a supercell, on paths from nudged elastic bands in the learned potential PET-OMat", "program": "The DFT code, with UPET 0.3.1 and ASE 3.30 for the paths", "known_error": "In our tests on 21 barriers of charged defects in insulators, nearly all of them vacancies, HSE06 missed the measured one by 0.16 eV on average and was too low in 17, where r²SCAN missed by 0.13 eV; none of those had a charge of over 2, for which supercells err more; none of those tests was on a magnet."}, "notes": ["The barrier is the least energy, above the lowest form of one isolated vacancy, at which the hops that were found join into an endless path. The energy to make the vacancy, its binding to other defects, and zero-point motion are left out.", "The potential's own figures come from structures that the learned potential PET-OMat relaxed and DFT didn't. The potential was trained on PBE, and has no notion of charge.", "HSE06 samples the supercell's whole zone with a mesh of 4 k-points.", "The search follows a limited number of forms and hops, and can miss a lower path.", "Fixed settings of the search for hops, unless a run says otherwise: BFGS relaxes the defect's forms to 0.015 eV/Å or for 150 steps, whichever comes first. Each hop is first relaxed halfway along, in up to 5 of the roomiest ways past the atoms in between. Only hops that may bear on a barrier, and a few more, get a band, by one of those ways. Another way gets one only if its middle lies below that band's top, so a lower way can be missed. A band starts with 5 to 9 images between its ends, and has springs of 1 eV/Å² and the improved tangent. FIRE moves it to 0.3 eV/Å or for 25 steps, and then, with its top image climbing and looser limits for the others, to 0.04 eV/Å or for 80 steps. A band that passes a resting place is split there. A top image that hasn't settled is then moved on its own, by BFGS. A hop is given up if its ends relax to other places, if over 0.12 eV/Å is left on its top image, or if an atom jumps over 2.2 Å between images. In a larger cell BFGS relaxes each form and saddle to 0.01 eV/Å or for 110 steps, with a saddle kept from moving along its unstable mode, or along its band if none is found. It counts as lost there if its fastest atom's distance to one of its 4 nearest neighbours changes by over 0.3 Å. Any band still running 120 minutes into the search is stopped, and so is any relaxation at 180 minutes.", "Fixed settings of the denser bands in PET-OMat: up to 12 hops that still have no saddle, and may decide the easiest path or the barrier that was asked for, get such bands from two starts, and keep the lower. Those have 7 to 35 images between their ends, whatever number the run has set, and springs of 5 eV/Å². FIRE moves them whole for up to 250 steps, and only then do their top images climb, by BFGS. They are given up 220 minutes into the search, and in this potential the search's other two limits on time are 180 minutes longer than usual.", "Fixed settings of DFT's correction of a hop: it takes up to 10 quasi-Newton steps, which start from the potential's force constants and move no atom over 0.2 Å. They end once the next is predicted to change the energy by under 0.02 eV, or 0.06 after the last that is allowed, and that change is added. A saddle whose first forces reach 0.15 eV/Å (rms) is also tested by a step off it, if any step is left. HSE06 takes its own such steps after the semilocal functional's, from that one's geometry and force constants wherever it has settled the cell.", "The values leave out spin–orbit coupling.", "The remaining notes are on the crystal's structure and ground state.", "With spin–orbit coupling a gap in r²SCAN is usually too narrow, so it needn't be nearer the real one than the gap without.", "The magnetic orders were compared without spin–orbit coupling, which is strong on Ir, and can change which is lowest.", "r²SCAN can choose the wrong magnetic order, or give one to a crystal that really has none."], "caution": "Some of these results are doubtful; see the notes after them.", "values": {"barrier_eV": 1.78, "hops_calculated_in_DFT": [{"between": "two In sites", "length_Å": 3.46, "saddle_above_the_lowest_form_eV": 1.78}], "neighbours_of_the_moving_ion": {"at_the_limiting_saddle": "3 O at 1.99 to 2.07 Å", "nearest_other_atom_there": "O at 2.34 Å", "nearest_O_there_had_they_not_moved": "1.73 to 1.90 Å", "nearest_O_when_it_is_on_its_lattice_site": "6 at 2.07 to 2.28 Å"}, "by_the_learned_potential_alone": {"barrier_without_size_correction_eV": 1.66, "energies_along_the_limiting_hop_without_size_correction_eV": [0.0, 0.13, 0.51, 1.15, 1.54, 1.66, 1.05, 0.22, 0.01], "limiting_hop_bows_by_Å": 0.7}}, "structure": {"cell": {"a": 9.476, "c": 8.977}, "sites": [["In", "18f", 0.0367, 0.2514, 0.6458], ["Ir", "3a", 0, 0, 0], ["O", "18f", 0.0224, 0.2201, 0.3956], ["O", "18f", 0.0252, 0.1834, 0.8849]], "relaxed_in": "r²SCAN", "starting_structure": "a calculated one from the Alexandria database"}, "ground_state": {"method": "r²SCAN", "program": "dft", "energy_above_hull_meV_per_atom": 22, "magnetic_order": "antiferromagnetic"}, "notes_on_the_results": {"notes": ["The supercell has 76 atoms and repeats every 9.0 Å, with the crystal's lattice held. The vacancy is made by removing In³⁺, against a uniform background charge, so no polaron goes with it. A real vacancy may take a lower charge than that. The lattice is r²SCAN's, and HSE06's own could give another barrier. The potential has no notion of charge, so its own energies may be those of another charge.", "The path that was followed crosses the crystal along c. With other hops, which only the potential followed here and puts no higher than the limiting one, a path crosses the crystal in all three directions.", "The barrier isn't corrected for the strain between the defect and its periodic copies, which is often worth 0.1 eV. The potential's correction, from a cell of 304 atoms (16.2 Å), wasn't applied, since not every form and saddle could be followed into that cell. By a sum over point charges, the charge's interaction with its copies makes the barrier too high by about 1.8 eV divided by the static permittivity, which wasn't calculated.", "For comparison, r²SCAN by the DFT code puts the limiting saddle 1.85 eV above the same form of the vacancy, in the same supercell, where HSE06 has 1.78.", "The supercell's net moment is 0.0 μB with the vacancy at rest, and 0.0 at the saddle. Each was started from one pattern of spins, and other states of the spins or orbitals, which weren't searched, could shift the barrier.", "On the vacancy as r²SCAN had relaxed it, HSE06 found forces of 0.39 eV/Å (rms), and took 3 steps, which moved atoms by up to 0.16 Å. On the saddle as r²SCAN had relaxed it, HSE06 found forces of 0.30 eV/Å (rms), and took 2 steps, which moved atoms by up to 0.10 Å.", "Of 6 candidate hops, the potential has a finished band for 5. With no correction for the cell's size, it has the limiting hop's top at 1.66 eV. The lowest hops that this calculation left to the potential are one of 3.86 Å in the ab plane, with its top at 1.32 eV; one of 3.44 Å, at 1.80 eV; one of 3.37 Å, at 2.12 eV. Those with no finished band include one of 4.00 Å, whose roughly relaxed middle lies at 2.53 eV.", "HSE06's barrier was sought only for the easiest path. In the semilocal functional, the easiest path takes 1.85 eV, and joining hops into one network in all three directions takes 1.85 eV, by a calculation that rests partly on structures which only the potential relaxed.", "To the potential this lattice is squeezed, with a mean pressure of 6.5 GPa, which can shift its own values. PET-OMat takes no spins as input, and learned mostly from parallel ones.", "In the supercell the potential has 1.66 eV for the saddle that limits its own easiest path, and on the same structures, with no atom moved, a second potential, MACE-MPA-0, has 1.69 eV.", "The remaining notes are on the crystal's structure and ground state.", "The ground state's band edges weren't searched for again with spin–orbit coupling, so its gap with that may be too wide.", "Without a U, the gap in r²SCAN of a compound with moments on an open d shell can be several times too narrow."]}, "run_times": {"this_property": ["PBEsol+U single point (38 atoms, 8 k-points, spin-polarised): 18 s on 4 vCPUs (AMD EPYC).", "HSE06 single point, 10 runs (spin-polarised): from 26 s (38 atoms, 6 k-points) to 3.2 min (75 atoms, 4 k-points, charged cell) on 16 vCPUs (AMD EPYC), summing to 22 min.", "r²SCAN single point (38 atoms, 6 k-points, spin-polarised): 16 s on 4 vCPUs (AMD EPYC).", "r²SCAN single point, 12 runs (75 atoms, 4 k-points, spin-polarised, charged cell): 17 to 39 s each on 16 vCPUs, summing to 5.0 min.", "The learned potential PET-OMat, relaxations and nudged elastic bands for a vacancy's hops, then single points of the smaller cell in MACE-MPA-0 (75 atoms, at least 5 paths, minima and saddles relaxed again with 303 atoms): 11 min on 16 vCPUs (AMD EPYC).", "The learned potential PET-OMat, finite-difference Hessian to precondition DFT's steps, 2 runs (75 atoms): 45 to 48 s each on 4 vCPUs (AMD EPYC).", "Together these used 10 vCPU-hours."]}}